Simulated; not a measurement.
{"formula": "LiAuIn2Se4", "space_group": "I-42m", "property": "band gap", "method": {"name": "HSE06, without phonons or spin–orbit coupling, but for the values that name the coupling", "program": "dft", "known_error": "In our tests on 150 semiconductors to which it gave 1 to 4 eV, HSE06 missed the measured gap by 0.3 eV on average, and was up to about 1 eV too narrow in ionic ones."}, "notes": ["The change that spin–orbit coupling makes to the gap is from HSE06 made self-consistent with it.", "In our tests on 16 gaps under 4 eV, HSE06 with the coupling was 0.2 eV narrower than measured on average, and it can be 1 eV narrower in an ionic crystal."], "structure": {"cell": {"a": 5.876, "c": 12.187}, "sites": [["Li", "2a", 0, 0, 0], ["Au", "2b", 0, 0, 0.5], ["In", "4d", 0, 0.5, 0.25], ["Se", "8i", 0.2422, 0.2422, 0.1214]], "relaxed_in": "r²SCAN+rVV10", "starting_structure": "a calculated one from the Alexandria database"}, "values": {"band_gap_eV": 1.14, "gap_type": "direct", "valence_top_at": "Γ", "conduction_bottom_at": "Γ", "least_direct_gap_eV": 1.14, "band_gap_with_spin_orbit_eV": 1.06, "least_direct_gap_with_spin_orbit_eV": 1.06}, "ground_state": {"method": "r²SCAN+rVV10", "program": "dft", "energy_above_hull_meV_per_atom": 63, "band_gap_eV": 0.62, "band_gap_with_spin_orbit_eV": 0.58, "magnetic_order": "none"}, "run_times": {"this_property": ["HSE06 single point with band energies (8 atoms, 75 k-points, bands at 3 k-points): 27 s on 16 vCPUs (Intel Xeon).", "HSE06 single point (8 atoms, 16 k-points): 15 s on 16 vCPUs (Intel Xeon).", "HSE06+SOC single point (8 atoms, 16 k-points): 59 s on 16 vCPUs (Intel Xeon).", "Together these used 27 vCPU-minutes."]}}